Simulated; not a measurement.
{"material": "amorphous Mg₀.₈Si₀.₂O₀.₈₇N₀.₂₂ on 4H-SiC", "family": "amorphous insulators on GaN and silicon carbide", "design": {"channel": "4H-SiC", "host": "Mg", "guest": "Si", "share": 0.2, "nitrogen": 0.2}, "what": "one periodic stack of amorphous Mg₀.₈Si₀.₂O₀.₈₇N₀.₂₂ and 4H-SiC(0001), with two interfaces", "formula": "Mg48C120H24N16O60Si132", "method": "Quenched from the melt with the learned potential PET-MAD, and partly relaxed in r²SCAN with the channel's inner planes held. The barriers use this stack's line-up, HSE06 edges for the channel, and dielectric-dependent PBE0 edges for the vibrating glass. The channel is two mirrored halves, whose backs are capped with hydrogen and face each other across a gap.", "check_against_measurements": {"summary": "Barriers for holes were compared with 18 photoemission values from three groups, mostly of simple oxides on GaN. A change of insulator within one group's values was 0.63 eV off, against 1.03 eV for predicting no change, but among the metal oxides alone it was hardly better than predicting no change. Barriers for electrons failed the same check (1.6 eV off, no better than no change), and oxynitrides, the interface's own dipole and the other properties are unchecked.", "properties": {"barrier for holes": {"bar": "missed, with an error in a change of 0.63 eV, where 0.5 was allowed and predicting no change gives 1.03", "least_change_taken_as_resolved": "0.65 eV"}}, "failed": {"barrier for electrons": "an error in a change of 1.63 eV, against a bar of 0.50 and 1.60 for predicting no change"}}, "known_limit": "Against 12 measured cases on GaN and SiC, ten of this method's conduction edges were within about 0.8 eV, as often high as low. MgO's was about 3 eV too low, and that of an oxide of Al and Ti 1.5 eV too high. So a change in the barrier for electrons between insulators was no better than predicting none.", "caveats": ["By our own rule, a cell is partly crystallised if its cations' strongest Bragg peak is over half a perfect crystal's. Glassy ones have 0.15 to 0.4 of it, and some lie between.", "The hybrid's gaps of these glasses can miss those of real films by about 2 eV either way. Silica's is 9.9 eV against a measured 8.9 (Afanas'ev and Stesmans, 2000), and MgO's barriers on GaN are 2.3 eV for holes and 0.1 for electrons, against a measured 1.2 and 2.8 (Supardan and colleagues, 2019)."], "why_null": "On GaN, this method put the conduction edge about 3 eV too low for MgO, and 1.5 eV too high for an oxide of Al and Ti, so it gives no barrier for electrons for insulators like those.", "quench_ps": 13.8, "partly_crystallised": false, "strongest_bragg_peak_of_the_cations": 0.342, "barriers_ev": {"electrons": null, "holes": 0.898}, "r2scan_gap_at_one_k_point_ev": 0.196, "largest_force_left_ev_angstrom": 0.043, "structure_from_learned_potential": {"lattice_angstrom": [[9.228, 5.328, 0.0], [-9.228, 5.328, 0.0], [0.0, 0.0, 46.453]], "sites_fractional": [["Si", 0.0056, 0.508, 0.5936], ["Si", 0.168, 0.838, 0.5908], ["Si", 0.0036, 0.0035, 0.5911], ["Si", 0.1684, 0.3353, 0.5893], ["Si", 0.3404, 0.6737, 0.5925], ["Si", 0.3352, 0.1709, 0.5904], ["Si", 0.5009, 0.5021, 0.5869], ["Si", 0.6776, 0.8419, 0.5929], ["Si", 0.5016, 0.0029, 0.5891], ["Si", 0.6689, 0.333, 0.5872], ["Si", 0.8282, 0.6621, 0.5886], ["Si", 0.8378, 0.1746, 0.5918], ["C", 0.1712, 0.6724, 0.5779], ["C", 0.3331, 0.0032, 0.5767], ["C", 0.1686, 0.1685, 0.5763], ["C", 0.3352, 0.5035, 0.5768], ["C", 0.5064, 0.8367, 0.5771], ["C", 0.5019, 0.3354, 0.5757], ["C", 0.6675, 0.6698, 0.5764], ["C", 0.8394, 0.0064, 0.5772], ["C", 0.6689, 0.1684, 0.576], ["C", 0.8366, 0.5012, 0.5763], ["C", 0.9977, 0.8321, 0.578], ["C", 0.004, 0.3407, 0.5773], ["Si", 0.1677, 0.6676, 0.5368], ["Si", 0.3328, 0.9999, 0.5359], ["Si", 0.1662, 0.1667, 0.5358], ["Si", 0.3333, 0.501, 0.5357], ["Si", 0.5012, 0.8337, 0.5365], ["Si", 0.4999, 0.3332, 0.535], ["Si", 0.6669, 0.6679, 0.5355], ["Si", 0.8342, 0.0014, 0.5365], ["Si", 0.6674, 0.1665, 0.5355], ["Si", 0.8348, 0.5003, 0.5356], ["Si", 0.9994, 0.8329, 0.5361], ["Si", 0.0005, 0.3347, 0.5365], ["C", 0.1667, 0.5, 0.5223], ["C", 0.3333, 0.8333, 0.5223], ["C", 0.1667, 1.0, 0.5223], ["C", 0.3333, 0.3333, 0.5223], ["C", 0.5, 0.6667, 0.5223], ["C", 0.5, 0.1667, 0.5223], ["C", 0.6667, 0.5, 0.5223], ["C", 0.8333, 0.8333, 0.5223], ["C", 0.6667, 1.0, 0.5223], ["C", 0.8333, 0.3333, 0.5223], ["C", 0.0, 0.6667, 0.5223], ["C", 0.0, 0.1667, 0.5223], ["Si", 0.1667, 0.5, 0.4815], ["Si", 0.3333, 0.8333, 0.4815], ["Si", 0.1667, 1.0, 0.4815], ["Si", 0.3333, 0.3333, 0.4815], ["Si", 0.5, 0.6667, 0.4815], ["Si", 0.5, 0.1667, 0.4815], ["Si", 0.6667, 0.5, 0.4815], ["Si", 0.8333, 0.8333, 0.4815], ["Si", 0.6667, 1.0, 0.4815], ["Si", 0.8333, 0.3333, 0.4815], ["Si", 0.0, 0.6667, 0.4815], ["Si", 0.0, 0.1667, 0.4815], ["C", 0.1667, 0.6667, 0.4679], ["C", 0.3333, 0.0, 0.4679], ["C", 0.1667, 0.1667, 0.4679], ["C", 0.3333, 0.5, 0.4679], ["C", 0.5, 0.8333, 0.4679], ["C", 0.5, 0.3333, 0.4679], ["C", 0.6667, 0.6667, 0.4679], ["C", 0.8333, 0.0, 0.4679], ["C", 0.6667, 0.1667, 0.4679], ["C", 0.8333, 0.5, 0.4679], ["C", 0.0, 0.8333, 0.4679], ["C", 0.0, 0.3333, 0.4679], ["Si", 0.1667, 0.6667, 0.4273], ["Si", 0.3333, 0.0, 0.4273], ["Si", 0.1667, 0.1667, 0.4273], ["Si", 0.3333, 0.5, 0.4273], ["Si", 0.5, 0.8333, 0.4273], ["Si", 0.5, 0.3333, 0.4273], ["Si", 0.6667, 0.6667, 0.4273], ["Si", 0.8333, 0.0, 0.4273], ["Si", 0.6667, 0.1667, 0.4273], ["Si", 0.8333, 0.5, 0.4273], ["Si", 0.0, 0.8333, 0.4273], ["Si", 0.0, 0.3333, 0.4273], ["C", 1.0, 0.5, 0.4139], ["C", 0.1667, 0.8333, 0.4139], ["C", 0.0, 0.0, 0.4139], ["C", 0.1667, 0.3333, 0.4139], ["C", 0.3333, 0.6667, 0.4139], ["C", 0.3333, 0.1667, 0.4139], ["C", 0.5, 0.5, 0.4139], ["C", 0.6667, 0.8333, 0.4139], ["C", 0.5, 1.0, 0.4139], ["C", 0.6667, 0.3333, 0.4139], ["C", 0.8333, 0.6667, 0.4139], ["C", 0.8333, 0.1667, 0.4139], ["Si", 1.0, 0.5, 0.3731], ["Si", 0.1667, 0.8333, 0.3731], ["Si", 0.0, 0.0, 0.3731], ["Si", 0.1667, 0.3333, 0.3731], ["Si", 0.3333, 0.6667, 0.3731], ["Si", 0.3333, 0.1667, 0.3731], ["Si", 0.5, 0.5, 0.3731], ["Si", 0.6667, 0.8333, 0.3731], ["Si", 0.5, 1.0, 0.3731], ["Si", 0.6667, 0.3333, 0.3731], ["Si", 0.8333, 0.6667, 0.3731], ["Si", 0.8333, 0.1667, 0.3731], ["C", 0.1667, 0.6667, 0.3595], ["C", 0.3333, 0.0, 0.3595], ["C", 0.1667, 0.1667, 0.3595], ["C", 0.3333, 0.5, 0.3595], ["C", 0.5, 0.8333, 0.3595], ["C", 0.5, 0.3333, 0.3595], ["C", 0.6667, 0.6667, 0.3595], ["C", 0.8333, 0.0, 0.3595], ["C", 0.6667, 0.1667, 0.3595], ["C", 0.8333, 0.5, 0.3595], ["C", 0.0, 0.8333, 0.3595], ["C", 0.0, 0.3333, 0.3595], ["H", 0.1667, 0.6667, 0.3365], ["H", 0.3333, 0.0, 0.3365], ["H", 0.1667, 0.1667, 0.3365], ["H", 0.3333, 0.5, 0.3365], ["H", 0.5, 0.8333, 0.3365], ["H", 0.5, 0.3333, 0.3365], ["H", 0.6667, 0.6667, 0.3365], ["H", 0.8333, 0.0, 0.3365], ["H", 0.6667, 0.1667, 0.3365], ["H", 0.8333, 0.5, 0.3365], ["H", 0.0, 0.8333, 0.3365], ["H", 0.0, 0.3333, 0.3365], ["Si", 0.9964, 0.5021, 0.9998], ["Si", 0.1652, 0.8318, 0.0001], ["Si", 0.998, 0.9979, 0.0001], ["Si", 0.1632, 0.335, 0.0026], ["Si", 0.329, 0.6629, 0.0006], ["Si", 0.3318, 0.168, 0.0079], ["Si", 0.4958, 0.4993, 0.9994], ["Si", 0.6613, 0.8315, 0.9977], ["Si", 0.501, 0.0018, 0.9976], ["Si", 0.6655, 0.3348, 0.9993], ["Si", 0.8338, 0.6728, 1.0], ["Si", 0.8294, 0.1665, 0.9996], ["C", 0.166, 0.6669, 0.0138], ["C", 0.3341, 0.0008, 0.0127], ["C", 0.1641, 0.1675, 0.0141], ["C", 0.3313, 0.4996, 0.0145], ["C", 0.4959, 0.8336, 0.012], ["C", 0.4993, 0.335, 0.0135], ["C", 0.6612, 0.6662, 0.0132], ["C", 0.8301, 0.9981, 0.0125], ["C", 0.6633, 0.1665, 0.0128], ["C", 0.8299, 0.5005, 0.0137], ["C", 0.0034, 0.8369, 0.0144], ["C", 0.9964, 0.3333, 0.0137], ["Si", 0.1662, 0.6664, 0.0543], ["Si", 0.3338, 0.9994, 0.0547], ["Si", 0.1655, 0.1665, 0.0554], ["Si", 0.3335, 0.5009, 0.0548], ["Si", 0.4998, 0.8336, 0.0536], ["Si", 0.5012, 0.3349, 0.055], ["Si", 0.6656, 0.667, 0.0537], ["Si", 0.832, 0.9986, 0.0536], ["Si", 0.6664, 0.1665, 0.0538], ["Si", 0.8328, 0.4999, 0.0539], ["Si", 0.0002, 0.8334, 0.0544], ["Si", 0.9989, 0.3335, 0.0544], ["C", 0.1667, 0.5, 0.0676], ["C", 0.3333, 0.8333, 0.0676], ["C", 0.1667, 1.0, 0.0676], ["C", 0.3333, 0.3333, 0.0676], ["C", 0.5, 0.6667, 0.0676], ["C", 0.5, 0.1667, 0.0676], ["C", 0.6667, 0.5, 0.0676], ["C", 0.8333, 0.8333, 0.0676], ["C", 0.6667, 1.0, 0.0676], ["C", 0.8333, 0.3333, 0.0676], ["C", 0.0, 0.6667, 0.0676], ["C", 0.0, 0.1667, 0.0676], ["Si", 0.1667, 0.5, 0.1084], ["Si", 0.3333, 0.8333, 0.1084], ["Si", 0.1667, 1.0, 0.1084], ["Si", 0.3333, 0.3333, 0.1084], ["Si", 0.5, 0.6667, 0.1084], ["Si", 0.5, 0.1667, 0.1084], ["Si", 0.6667, 0.5, 0.1084], ["Si", 0.8333, 0.8333, 0.1084], ["Si", 0.6667, 1.0, 0.1084], ["Si", 0.8333, 0.3333, 0.1084], ["Si", 0.0, 0.6667, 0.1084], ["Si", 0.0, 0.1667, 0.1084], ["C", 0.1667, 0.6667, 0.122], ["C", 0.3333, 0.0, 0.122], ["C", 0.1667, 0.1667, 0.122], ["C", 0.3333, 0.5, 0.122], ["C", 0.5, 0.8333, 0.122], ["C", 0.5, 0.3333, 0.122], ["C", 0.6667, 0.6667, 0.122], ["C", 0.8333, 0.0, 0.122], ["C", 0.6667, 0.1667, 0.122], ["C", 0.8333, 0.5, 0.122], ["C", 0.0, 0.8333, 0.122], ["C", 0.0, 0.3333, 0.122], ["Si", 0.1667, 0.6667, 0.1626], ["Si", 0.3333, 0.0, 0.1626], ["Si", 0.1667, 0.1667, 0.1626], ["Si", 0.3333, 0.5, 0.1626], ["Si", 0.5, 0.8333, 0.1626], ["Si", 0.5, 0.3333, 0.1626], ["Si", 0.6667, 0.6667, 0.1626], ["Si", 0.8333, 0.0, 0.1626], ["Si", 0.6667, 0.1667, 0.1626], ["Si", 0.8333, 0.5, 0.1626], ["Si", 0.0, 0.8333, 0.1626], ["Si", 0.0, 0.3333, 0.1626], ["C", 1.0, 0.5, 0.176], ["C", 0.1667, 0.8333, 0.176], ["C", 0.0, 0.0, 0.176], ["C", 0.1667, 0.3333, 0.176], ["C", 0.3333, 0.6667, 0.176], ["C", 0.3333, 0.1667, 0.176], ["C", 0.5, 0.5, 0.176], ["C", 0.6667, 0.8333, 0.176], ["C", 0.5, 1.0, 0.176], ["C", 0.6667, 0.3333, 0.176], ["C", 0.8333, 0.6667, 0.176], ["C", 0.8333, 0.1667, 0.176], ["Si", 1.0, 0.5, 0.2168], ["Si", 0.1667, 0.8333, 0.2168], ["Si", 0.0, 0.0, 0.2168], ["Si", 0.1667, 0.3333, 0.2168], ["Si", 0.3333, 0.6667, 0.2168], ["Si", 0.3333, 0.1667, 0.2168], ["Si", 0.5, 0.5, 0.2168], ["Si", 0.6667, 0.8333, 0.2168], ["Si", 0.5, 1.0, 0.2168], ["Si", 0.6667, 0.3333, 0.2168], ["Si", 0.8333, 0.6667, 0.2168], ["Si", 0.8333, 0.1667, 0.2168], ["C", 0.1667, 0.6667, 0.2304], ["C", 0.3333, 0.0, 0.2304], ["C", 0.1667, 0.1667, 0.2304], ["C", 0.3333, 0.5, 0.2304], ["C", 0.5, 0.8333, 0.2304], ["C", 0.5, 0.3333, 0.2304], ["C", 0.6667, 0.6667, 0.2304], ["C", 0.8333, 0.0, 0.2304], ["C", 0.6667, 0.1667, 0.2304], ["C", 0.8333, 0.5, 0.2304], ["C", 0.0, 0.8333, 0.2304], ["C", 0.0, 0.3333, 0.2304], ["H", 0.1667, 0.6667, 0.2534], ["H", 0.3333, 0.0, 0.2534], ["H", 0.1667, 0.1667, 0.2534], ["H", 0.3333, 0.5, 0.2534], ["H", 0.5, 0.8333, 0.2534], ["H", 0.5, 0.3333, 0.2534], ["H", 0.6667, 0.6667, 0.2534], ["H", 0.8333, 0.0, 0.2534], ["H", 0.6667, 0.1667, 0.2534], ["H", 0.8333, 0.5, 0.2534], ["H", 0.0, 0.8333, 0.2534], ["H", 0.0, 0.3333, 0.2534], ["O", 0.479, 0.4165, 0.7398], ["Si", 0.1574, 0.8137, 0.896], ["O", 0.5753, 0.6915, 0.6864], ["Mg", 0.9767, 0.6141, 0.8339], ["Mg", 0.2335, 0.532, 0.8135], ["O", 0.6406, 0.8241, 0.9625], ["O", 0.5253, 0.7309, 0.8963], ["O", 0.777, 0.3045, 0.7582], ["O", 0.6661, 0.0415, 0.907], ["N", 0.5266, 0.1541, 0.8581], ["Mg", 0.8249, 0.5198, 0.9452], ["Mg", 0.3368, 0.3415, 0.65], ["O", 0.7984, 0.6299, 0.6261], ["O", 0.8332, 0.1704, 0.8593], ["Mg", 0.5384, 0.5314, 0.8153], ["Mg", 0.2815, 0.2818, 0.8409], ["Mg", 0.6903, 0.1974, 0.9376], ["N", 0.9648, 0.0961, 0.6838], ["Mg", 0.963, 0.046, 0.7256], ["O", 0.8286, 0.1698, 0.9647], ["O", 0.6112, 0.0094, 0.6819], ["O", 0.4731, 0.3175, 0.8197], ["O", 0.1696, 0.339, 0.9664], ["Si", 0.4287, 0.2018, 0.8813], ["Mg", 0.117, 0.3404, 0.8894], ["Mg", 0.9912, 0.166, 0.9469], ["Mg", 0.0491, 0.0994, 0.7802], ["N", 0.8747, 0.4117, 0.8111], ["Si", 0.8127, 0.0738, 0.888], ["O", 0.5017, 0.1081, 0.7221], ["Mg", 0.373, 0.6151, 0.7033], ["Mg", 0.4753, 0.2773, 0.7083], ["Mg", 0.2434, 0.0433, 0.6554], ["O", 0.1749, 0.3346, 0.6252], ["Mg", 0.8149, 0.1566, 0.6963], ["Mg", 0.6625, 0.0228, 0.8143], ["O", 0.6324, 0.6581, 0.8503], ["Mg", 0.4889, 0.963, 0.8769], ["O", 0.6667, 0.3456, 0.6239], ["O", 0.2848, 0.4583, 0.9175], ["O", 0.677, 0.5583, 0.7841], ["Mg", 0.1319, 0.967, 0.8394], ["Si", 0.6514, 0.478, 0.6373], ["O", 0.498, 0.0061, 0.6241], ["Mg", 0.663, 0.0083, 0.6417], ["O", 0.3276, 0.9384, 0.6778], ["O", 0.0578, 0.4105, 0.7695], ["Mg", 0.7557, 0.9183, 0.7655], ["N", 0.8468, 0.5059, 0.8669], ["O", 0.4303, 0.8254, 0.7164], ["O", 0.1528, 0.9415, 0.9143], ["O", 0.2654, 0.1297, 0.8685], ["O", 0.1082, 0.1263, 0.8209], ["O", 0.3873, 0.5252, 0.7922], ["Si", 0.934, 0.5016, 0.8957], ["Mg", 0.6672, 0.6712, 0.9447], ["O", 0.0897, 0.5057, 0.8976], ["Si", 0.8945, 0.3122, 0.7844], ["N", 0.3165, 0.8153, 0.9072], ["Mg", 0.9919, 0.6903, 0.6468], ["Mg", 0.3372, 0.8449, 0.6422], ["O", 0.3406, 0.1866, 0.6252], ["Mg", 0.9711, 0.7645, 0.7233], ["N", 0.836, 0.184, 0.628], ["Mg", 0.3329, 0.9844, 0.9361], ["O", 0.8273, 0.3763, 0.9179], ["O", 0.0208, 0.0095, 0.6266], ["N", 0.771, 0.5836, 0.7305], ["Mg", 0.8843, 0.7272, 0.7803], ["O", 0.6553, 0.3345, 0.9642], ["Mg", 0.2095, 0.8464, 0.7946], ["N", 0.0049, 0.521, 0.6306], ["O", 0.9998, 0.5146, 0.9654], ["O", 0.0188, 0.7845, 0.8109], ["O", 0.3147, 0.6297, 0.9638], ["O", 0.1266, 0.799, 0.8623], ["Si", 0.6265, 0.7889, 0.8671], ["O", 0.1801, 0.836, 0.9651], ["Mg", 0.5275, 0.8599, 0.9314], ["O", 0.2761, 0.5602, 0.7397], ["O", 0.6943, 0.5541, 0.9182], ["Mg", 0.4354, 0.7159, 0.7695], ["Mg", 0.5227, 0.6808, 0.6457], ["Mg", 0.1743, 0.5006, 0.6457], ["Mg", 0.6886, 0.3745, 0.7893], ["Mg", 0.157, 0.6474, 0.9396], ["N", 0.4705, 0.4852, 0.9624], ["N", 0.6963, 0.8453, 0.6294], ["O", 0.0495, 0.6236, 0.7377], ["O", 0.1674, 0.8508, 0.6273], ["O", 0.9618, 0.1614, 0.9065], ["N", 0.8425, 0.6947, 0.9651], ["Mg", 0.9984, 0.2247, 0.8309], ["Mg", 0.1704, 0.261, 0.6995], ["O", 0.5665, 0.8785, 0.8482], ["O", 0.3107, 0.0213, 0.8155], ["N", 0.8716, 0.1463, 0.794], ["N", 0.3464, 0.6733, 0.6293], ["O", 0.1432, 0.215, 0.7425], ["Mg", 0.8757, 0.8991, 0.6571], ["Mg", 0.8573, 0.4486, 0.725], ["Si", 0.4654, 0.1581, 0.8236], ["O", 0.5804, 0.9129, 0.7797], ["O", 0.763, 0.0338, 0.7317], ["O", 0.6219, 0.4487, 0.6707], ["Mg", 0.6807, 0.5371, 0.8775], ["Mg", 0.6287, 0.0895, 0.7549], ["Mg", 0.0027, 0.1724, 0.6433], ["O", 0.5873, 0.1621, 0.8017], ["O", 0.0108, 0.6698, 0.914], ["Mg", 0.5246, 0.375, 0.9282], ["O", 0.4848, 0.3729, 0.8836], ["O", 0.0171, 0.0169, 0.9653], ["O", 0.9253, 0.7652, 0.6797], ["Mg", 0.7625, 0.3085, 0.8487], ["O", 0.4997, 0.0026, 0.9618], ["O", 0.6036, 0.7087, 0.7476], ["Mg", 0.3075, 0.6102, 0.8866], ["Mg", 0.6295, 0.8572, 0.7109], ["Mg", 0.2964, 0.3989, 0.7576], ["O", 0.7892, 0.9139, 0.8789], ["Si", 0.4603, 0.9734, 0.6996], ["Mg", 0.7184, 0.6276, 0.6919], ["Si", 0.1514, 0.5817, 0.7573], ["O", 0.5128, 0.4959, 0.6251], ["Si", 0.3172, 0.4786, 0.9509], ["O", 0.2633, 0.4498, 0.678], ["N", 0.2372, 0.6859, 0.786], ["Mg", 0.8357, 0.3473, 0.6487], ["Si", 0.6294, 0.5672, 0.7489], ["N", 0.9428, 0.9015, 0.756], ["Mg", 0.0128, 0.8494, 0.9447], ["N", 0.2011, 0.4175, 0.8503], ["O", 0.8453, 0.347, 0.6903], ["O", 0.3098, 0.2111, 0.6828], ["O", 0.4583, 0.168, 0.9155]]}, "structure_after_r2scan": {"lattice_angstrom": [[9.228, 5.328, 0.0], [-9.228, 5.328, 0.0], [0.0, 0.0, 46.453]], "sites_fractional": [["Si", 0.0039, 0.5049, 0.5933], ["Si", 0.1675, 0.8361, 0.5906], ["Si", 0.0026, 0.0009, 0.5907], ["Si", 0.1675, 0.3322, 0.5891], ["Si", 0.3392, 0.6704, 0.5923], ["Si", 0.3345, 0.1688, 0.59], ["Si", 0.5003, 0.4997, 0.5868], ["Si", 0.6765, 0.8391, 0.5927], ["Si", 0.5004, 0.0009, 0.589], ["Si", 0.668, 0.3313, 0.5867], ["Si", 0.8279, 0.6607, 0.5882], ["Si", 0.8365, 0.1716, 0.5915], ["C", 0.1702, 0.6702, 0.5778], ["C", 0.3326, 0.0015, 0.5765], ["C", 0.1678, 0.1662, 0.5761], ["C", 0.3344, 0.5008, 0.5767], ["C", 0.5052, 0.8349, 0.577], ["C", 0.5012, 0.3336, 0.5754], ["C", 0.6667, 0.6676, 0.5761], ["C", 0.8384, 0.004, 0.5769], ["C", 0.6676, 0.1664, 0.5758], ["C", 0.8359, 0.4996, 0.5759], ["C", 0.9975, 0.8303, 0.5777], ["C", 0.0032, 0.3381, 0.5771], ["Si", 0.1675, 0.6672, 0.5368], ["Si", 0.3328, 0.9997, 0.5359], ["Si", 0.1661, 0.1662, 0.5358], ["Si", 0.3332, 0.5005, 0.5358], ["Si", 0.5011, 0.8334, 0.5365], ["Si", 0.4996, 0.3328, 0.535], ["Si", 0.6667, 0.6676, 0.5355], ["Si", 0.8341, 0.001, 0.5365], ["Si", 0.6672, 0.1661, 0.5355], ["Si", 0.8348, 0.5, 0.5355], ["Si", 0.9993, 0.8325, 0.5361], ["Si", 0.0004, 0.3343, 0.5365], ["C", 0.1667, 0.5, 0.5223], ["C", 0.3333, 0.8333, 0.5223], ["C", 0.1667, 1.0, 0.5223], ["C", 0.3333, 0.3333, 0.5223], ["C", 0.5, 0.6667, 0.5223], ["C", 0.5, 0.1667, 0.5223], ["C", 0.6667, 0.5, 0.5223], ["C", 0.8333, 0.8333, 0.5223], ["C", 0.6667, 1.0, 0.5223], ["C", 0.8333, 0.3333, 0.5223], ["C", 0.0, 0.6667, 0.5223], ["C", 0.0, 0.1667, 0.5223], ["Si", 0.1667, 0.5, 0.4815], ["Si", 0.3333, 0.8333, 0.4815], ["Si", 0.1667, 1.0, 0.4815], ["Si", 0.3333, 0.3333, 0.4815], ["Si", 0.5, 0.6667, 0.4815], ["Si", 0.5, 0.1667, 0.4815], ["Si", 0.6667, 0.5, 0.4815], ["Si", 0.8333, 0.8333, 0.4815], ["Si", 0.6667, 1.0, 0.4815], ["Si", 0.8333, 0.3333, 0.4815], ["Si", 0.0, 0.6667, 0.4815], ["Si", 0.0, 0.1667, 0.4815], ["C", 0.1667, 0.6667, 0.4679], ["C", 0.3333, 0.0, 0.4679], ["C", 0.1667, 0.1667, 0.4679], ["C", 0.3333, 0.5, 0.4679], ["C", 0.5, 0.8333, 0.4679], ["C", 0.5, 0.3333, 0.4679], ["C", 0.6667, 0.6667, 0.4679], ["C", 0.8333, 0.0, 0.4679], ["C", 0.6667, 0.1667, 0.4679], ["C", 0.8333, 0.5, 0.4679], ["C", 0.0, 0.8333, 0.4679], ["C", 0.0, 0.3333, 0.4679], ["Si", 0.1667, 0.6667, 0.4273], ["Si", 0.3333, 0.0, 0.4273], ["Si", 0.1667, 0.1667, 0.4273], ["Si", 0.3333, 0.5, 0.4273], ["Si", 0.5, 0.8333, 0.4273], ["Si", 0.5, 0.3333, 0.4273], ["Si", 0.6667, 0.6667, 0.4273], ["Si", 0.8333, 0.0, 0.4273], ["Si", 0.6667, 0.1667, 0.4273], ["Si", 0.8333, 0.5, 0.4273], ["Si", 0.0, 0.8333, 0.4273], ["Si", 0.0, 0.3333, 0.4273], ["C", 1.0, 0.5, 0.4139], ["C", 0.1667, 0.8333, 0.4139], ["C", 0.0, 0.0, 0.4139], ["C", 0.1667, 0.3333, 0.4139], ["C", 0.3333, 0.6667, 0.4139], ["C", 0.3333, 0.1667, 0.4139], ["C", 0.5, 0.5, 0.4139], ["C", 0.6667, 0.8333, 0.4139], ["C", 0.5, 1.0, 0.4139], ["C", 0.6667, 0.3333, 0.4139], ["C", 0.8333, 0.6667, 0.4139], ["C", 0.8333, 0.1667, 0.4139], ["Si", 1.0, 0.5, 0.3731], ["Si", 0.1667, 0.8333, 0.3731], ["Si", 0.0, 0.0, 0.3731], ["Si", 0.1667, 0.3333, 0.3731], ["Si", 0.3333, 0.6667, 0.3731], ["Si", 0.3333, 0.1667, 0.3731], ["Si", 0.5, 0.5, 0.3731], ["Si", 0.6667, 0.8333, 0.3731], ["Si", 0.5, 1.0, 0.3731], ["Si", 0.6667, 0.3333, 0.3731], ["Si", 0.8333, 0.6667, 0.3731], ["Si", 0.8333, 0.1667, 0.3731], ["C", 0.1667, 0.6667, 0.3595], ["C", 0.3333, 0.0, 0.3595], ["C", 0.1667, 0.1667, 0.3595], ["C", 0.3333, 0.5, 0.3595], ["C", 0.5, 0.8333, 0.3595], ["C", 0.5, 0.3333, 0.3595], ["C", 0.6667, 0.6667, 0.3595], ["C", 0.8333, 0.0, 0.3595], ["C", 0.6667, 0.1667, 0.3595], ["C", 0.8333, 0.5, 0.3595], ["C", 0.0, 0.8333, 0.3595], ["C", 0.0, 0.3333, 0.3595], ["H", 0.1667, 0.6667, 0.3365], ["H", 0.3333, 0.0, 0.3365], ["H", 0.1667, 0.1667, 0.3365], ["H", 0.3333, 0.5, 0.3365], ["H", 0.5, 0.8333, 0.3365], ["H", 0.5, 0.3333, 0.3365], ["H", 0.6667, 0.6667, 0.3365], ["H", 0.8333, 0.0, 0.3365], ["H", 0.6667, 0.1667, 0.3365], ["H", 0.8333, 0.5, 0.3365], ["H", 0.0, 0.8333, 0.3365], ["H", 0.0, 0.3333, 0.3365], ["Si", 0.9956, 0.4992, 0.9997], ["Si", 0.1647, 0.8295, 0.0001], ["Si", 0.998, 0.9958, 0.9997], ["Si", 0.1629, 0.3328, 0.0026], ["Si", 0.329, 0.66, 0.0004], ["Si", 0.3316, 0.166, 0.0079], ["Si", 0.4955, 0.4962, 0.9989], ["Si", 0.6613, 0.8289, 0.9974], ["Si", 0.5009, 0.9992, 0.9974], ["Si", 0.6652, 0.3318, 0.9989], ["Si", 0.8332, 0.6704, 0.9991], ["Si", 0.829, 0.1641, 0.9993], ["C", 0.166, 0.6645, 0.0136], ["C", 0.3337, 0.9988, 0.0126], ["C", 0.1638, 0.1655, 0.0142], ["C", 0.3313, 0.4974, 0.0144], ["C", 0.4958, 0.831, 0.0118], ["C", 0.4993, 0.3328, 0.0135], ["C", 0.6613, 0.664, 0.0129], ["C", 0.8299, 0.9962, 0.0123], ["C", 0.6633, 0.1643, 0.0128], ["C", 0.8296, 0.4986, 0.0134], ["C", 0.0026, 0.8345, 0.0142], ["C", 0.9961, 0.3311, 0.0136], ["Si", 0.1661, 0.666, 0.0541], ["Si", 0.3337, 0.9994, 0.0547], ["Si", 0.1655, 0.1661, 0.0554], ["Si", 0.3335, 0.5005, 0.0546], ["Si", 0.4997, 0.8331, 0.0534], ["Si", 0.5011, 0.3344, 0.0549], ["Si", 0.6655, 0.6664, 0.0534], ["Si", 0.8319, 0.9981, 0.0534], ["Si", 0.6665, 0.1662, 0.0536], ["Si", 0.8327, 0.4995, 0.0537], ["Si", 0.9999, 0.833, 0.0541], ["Si", 0.9987, 0.3332, 0.0542], ["C", 0.1667, 0.5, 0.0676], ["C", 0.3333, 0.8333, 0.0676], ["C", 0.1667, 1.0, 0.0676], ["C", 0.3333, 0.3333, 0.0676], ["C", 0.5, 0.6667, 0.0676], ["C", 0.5, 0.1667, 0.0676], ["C", 0.6667, 0.5, 0.0676], ["C", 0.8333, 0.8333, 0.0676], ["C", 0.6667, 1.0, 0.0676], ["C", 0.8333, 0.3333, 0.0676], ["C", 0.0, 0.6667, 0.0676], ["C", 0.0, 0.1667, 0.0676], ["Si", 0.1667, 0.5, 0.1084], ["Si", 0.3333, 0.8333, 0.1084], ["Si", 0.1667, 1.0, 0.1084], ["Si", 0.3333, 0.3333, 0.1084], ["Si", 0.5, 0.6667, 0.1084], ["Si", 0.5, 0.1667, 0.1084], ["Si", 0.6667, 0.5, 0.1084], ["Si", 0.8333, 0.8333, 0.1084], ["Si", 0.6667, 1.0, 0.1084], ["Si", 0.8333, 0.3333, 0.1084], ["Si", 0.0, 0.6667, 0.1084], ["Si", 0.0, 0.1667, 0.1084], ["C", 0.1667, 0.6667, 0.122], ["C", 0.3333, 0.0, 0.122], ["C", 0.1667, 0.1667, 0.122], ["C", 0.3333, 0.5, 0.122], ["C", 0.5, 0.8333, 0.122], ["C", 0.5, 0.3333, 0.122], ["C", 0.6667, 0.6667, 0.122], ["C", 0.8333, 0.0, 0.122], ["C", 0.6667, 0.1667, 0.122], ["C", 0.8333, 0.5, 0.122], ["C", 0.0, 0.8333, 0.122], ["C", 0.0, 0.3333, 0.122], ["Si", 0.1667, 0.6667, 0.1626], ["Si", 0.3333, 0.0, 0.1626], ["Si", 0.1667, 0.1667, 0.1626], ["Si", 0.3333, 0.5, 0.1626], ["Si", 0.5, 0.8333, 0.1626], ["Si", 0.5, 0.3333, 0.1626], ["Si", 0.6667, 0.6667, 0.1626], ["Si", 0.8333, 0.0, 0.1626], ["Si", 0.6667, 0.1667, 0.1626], ["Si", 0.8333, 0.5, 0.1626], ["Si", 0.0, 0.8333, 0.1626], ["Si", 0.0, 0.3333, 0.1626], ["C", 1.0, 0.5, 0.176], ["C", 0.1667, 0.8333, 0.176], ["C", 0.0, 0.0, 0.176], ["C", 0.1667, 0.3333, 0.176], ["C", 0.3333, 0.6667, 0.176], ["C", 0.3333, 0.1667, 0.176], ["C", 0.5, 0.5, 0.176], ["C", 0.6667, 0.8333, 0.176], ["C", 0.5, 1.0, 0.176], ["C", 0.6667, 0.3333, 0.176], ["C", 0.8333, 0.6667, 0.176], ["C", 0.8333, 0.1667, 0.176], ["Si", 1.0, 0.5, 0.2168], ["Si", 0.1667, 0.8333, 0.2168], ["Si", 0.0, 0.0, 0.2168], ["Si", 0.1667, 0.3333, 0.2168], ["Si", 0.3333, 0.6667, 0.2168], ["Si", 0.3333, 0.1667, 0.2168], ["Si", 0.5, 0.5, 0.2168], ["Si", 0.6667, 0.8333, 0.2168], ["Si", 0.5, 1.0, 0.2168], ["Si", 0.6667, 0.3333, 0.2168], ["Si", 0.8333, 0.6667, 0.2168], ["Si", 0.8333, 0.1667, 0.2168], ["C", 0.1667, 0.6667, 0.2304], ["C", 0.3333, 0.0, 0.2304], ["C", 0.1667, 0.1667, 0.2304], ["C", 0.3333, 0.5, 0.2304], ["C", 0.5, 0.8333, 0.2304], ["C", 0.5, 0.3333, 0.2304], ["C", 0.6667, 0.6667, 0.2304], ["C", 0.8333, 0.0, 0.2304], ["C", 0.6667, 0.1667, 0.2304], ["C", 0.8333, 0.5, 0.2304], ["C", 0.0, 0.8333, 0.2304], ["C", 0.0, 0.3333, 0.2304], ["H", 0.1667, 0.6667, 0.2534], ["H", 0.3333, 0.0, 0.2534], ["H", 0.1667, 0.1667, 0.2534], ["H", 0.3333, 0.5, 0.2534], ["H", 0.5, 0.8333, 0.2534], ["H", 0.5, 0.3333, 0.2534], ["H", 0.6667, 0.6667, 0.2534], ["H", 0.8333, 0.0, 0.2534], ["H", 0.6667, 0.1667, 0.2534], ["H", 0.8333, 0.5, 0.2534], ["H", 0.0, 0.8333, 0.2534], ["H", 0.0, 0.3333, 0.2534], ["O", 0.4752, 0.3964, 0.7412], ["Si", 0.159, 0.8023, 0.8961], ["O", 0.5702, 0.6779, 0.6863], ["Mg", 0.9791, 0.5942, 0.8331], ["Mg", 0.2216, 0.5035, 0.8126], ["O", 0.6404, 0.8185, 0.9622], ["O", 0.5255, 0.7173, 0.8979], ["O", 0.7794, 0.2866, 0.7581], ["O", 0.6659, 0.0308, 0.9072], ["N", 0.5298, 0.1421, 0.8574], ["Mg", 0.8248, 0.5136, 0.9445], ["Mg", 0.3364, 0.3354, 0.6502], ["O", 0.7991, 0.6283, 0.6253], ["O", 0.8265, 0.1476, 0.8587], ["Mg", 0.5342, 0.5119, 0.8158], ["Mg", 0.2748, 0.2572, 0.8391], ["Mg", 0.6886, 0.1903, 0.9375], ["N", 0.9613, 0.0855, 0.6835], ["Mg", 0.9583, 0.0279, 0.725], ["O", 0.8282, 0.1657, 0.9644], ["O", 0.6055, 0.996, 0.6822], ["O", 0.4694, 0.2979, 0.8186], ["O", 0.1684, 0.3347, 0.9663], ["Si", 0.4319, 0.191, 0.8803], ["Mg", 0.1178, 0.3288, 0.8881], ["Mg", 0.9906, 0.1634, 0.9465], ["Mg", 0.0466, 0.0766, 0.7795], ["N", 0.8744, 0.3923, 0.8111], ["Si", 0.8108, 0.0592, 0.8883], ["O", 0.4945, 0.0886, 0.7234], ["Mg", 0.367, 0.6001, 0.7032], ["Mg", 0.4579, 0.2504, 0.7115], ["Mg", 0.2464, 0.0384, 0.6551], ["O", 0.1732, 0.3294, 0.6249], ["Mg", 0.8096, 0.1415, 0.6971], ["Mg", 0.6613, 0.0055, 0.815], ["O", 0.6303, 0.6452, 0.8506], ["Mg", 0.4894, 0.9531, 0.877], ["O", 0.6663, 0.3436, 0.623], ["O", 0.2836, 0.4483, 0.9174], ["O", 0.6763, 0.5422, 0.7846], ["Mg", 0.1327, 0.9466, 0.839], ["Si", 0.6531, 0.4765, 0.6367], ["O", 0.4956, 0.0012, 0.624], ["Mg", 0.6608, 0.0036, 0.6418], ["O", 0.3252, 0.93, 0.678], ["O", 0.06, 0.3915, 0.7706], ["Mg", 0.7533, 0.9007, 0.766], ["N", 0.8477, 0.4937, 0.8663], ["O", 0.422, 0.8072, 0.7158], ["O", 0.1526, 0.9312, 0.9136], ["O", 0.2689, 0.1139, 0.8676], ["O", 0.1025, 0.0977, 0.8201], ["O", 0.3832, 0.5043, 0.7925], ["Si", 0.936, 0.4914, 0.8952], ["Mg", 0.6654, 0.6654, 0.9435], ["O", 0.0909, 0.4951, 0.8952], ["Si", 0.8944, 0.2918, 0.7846], ["N", 0.3177, 0.8058, 0.9081], ["Mg", 0.9914, 0.6858, 0.6468], ["Mg", 0.3361, 0.8386, 0.6422], ["O", 0.3394, 0.183, 0.6249], ["Mg", 0.9665, 0.7449, 0.7237], ["N", 0.8338, 0.1792, 0.6277], ["Mg", 0.3332, 0.9786, 0.9359], ["O", 0.8297, 0.3679, 0.9178], ["O", 0.0176, 0.0047, 0.6261], ["N", 0.7654, 0.5638, 0.7304], ["Mg", 0.8831, 0.7113, 0.7808], ["O", 0.6547, 0.3297, 0.9639], ["Mg", 0.2086, 0.8277, 0.7943], ["N", 0.0024, 0.5158, 0.6303], ["O", 0.9988, 0.5099, 0.9653], ["O", 0.019, 0.7658, 0.8109], ["O", 0.3142, 0.6244, 0.9635], ["O", 0.134, 0.7851, 0.8623], ["Si", 0.6241, 0.7735, 0.8683], ["O", 0.1799, 0.8332, 0.9649], ["Mg", 0.5259, 0.8529, 0.9319], ["O", 0.273, 0.5412, 0.7397], ["O", 0.6939, 0.546, 0.9177], ["Mg", 0.4332, 0.695, 0.7709], ["Mg", 0.5219, 0.6765, 0.6457], ["Mg", 0.1716, 0.4941, 0.6455], ["Mg", 0.6908, 0.3586, 0.7892], ["Mg", 0.1581, 0.6487, 0.9416], ["N", 0.4692, 0.479, 0.9619], ["N", 0.6943, 0.8413, 0.629], ["O", 0.0468, 0.6024, 0.7378], ["O", 0.1671, 0.8469, 0.6269], ["O", 0.9616, 0.1498, 0.9061], ["N", 0.8418, 0.6902, 0.9641], ["Mg", 0.9937, 0.1967, 0.8309], ["Mg", 0.1646, 0.2483, 0.6994], ["O", 0.5625, 0.8612, 0.8494], ["O", 0.3116, 0.0027, 0.815], ["N", 0.8689, 0.1243, 0.7934], ["N", 0.345, 0.6672, 0.629], ["O", 0.1414, 0.196, 0.7421], ["Mg", 0.8732, 0.8922, 0.6569], ["Mg", 0.8522, 0.4306, 0.7253], ["Si", 0.4653, 0.1409, 0.8229], ["O", 0.5778, 0.8923, 0.7807], ["O", 0.7576, 0.0142, 0.732], ["O", 0.6268, 0.4452, 0.6698], ["Mg", 0.6834, 0.5264, 0.877], ["Mg", 0.6254, 0.0717, 0.7565], ["Mg", 0.0001, 0.1667, 0.6433], ["O", 0.585, 0.1436, 0.8005], ["O", 0.013, 0.6588, 0.9138], ["Mg", 0.5218, 0.3687, 0.927], ["O", 0.4868, 0.3617, 0.8824], ["O", 0.0194, 0.0153, 0.9649], ["O", 0.9215, 0.7551, 0.6799], ["Mg", 0.7648, 0.2941, 0.849], ["O", 0.4995, 0.9994, 0.9618], ["O", 0.5996, 0.6892, 0.7477], ["Mg", 0.3079, 0.607, 0.8886], ["Mg", 0.6218, 0.839, 0.7117], ["Mg", 0.292, 0.3801, 0.758], ["O", 0.7873, 0.8982, 0.88], ["Si", 0.455, 0.958, 0.7001], ["Mg", 0.7146, 0.6165, 0.6925], ["Si", 0.1491, 0.5624, 0.7576], ["O", 0.5133, 0.4927, 0.6247], ["Si", 0.316, 0.4724, 0.9508], ["O", 0.2569, 0.4374, 0.6776], ["N", 0.2349, 0.6664, 0.7862], ["Mg", 0.8323, 0.341, 0.6489], ["Si", 0.6261, 0.5483, 0.7496], ["N", 0.9386, 0.8817, 0.7552], ["Mg", 0.0124, 0.8464, 0.9442], ["N", 0.1876, 0.3839, 0.848], ["O", 0.8424, 0.332, 0.6903], ["O", 0.308, 0.2022, 0.6829], ["O", 0.4602, 0.1593, 0.9149]]}, "definitions": "The barrier for holes is the channel's valence edge less the insulator's, and that for electrons is the insulator's conduction edge less the channel's. By our own rule, the glass's valence edge passes over one filled level for every 20 anions, which in oxides usually puts it 0.2 to 0.7 eV under the highest, and with nitrogen can put it further. Its conduction edge passes over up to as many empty levels that are spread over fewer than ten atoms.", "run_times": ["r²SCAN and HSE06 on the channel's crystal (8 atoms): 8 s on 16 vCPUs (Intel Xeon).", "melt, quench and vibrations of the glass with PET-MAD, 6 runs (134 atoms): 1,095 to 1,670 s each on 4 vCPUs (Intel Xeon).", "r²SCAN relaxation of the glass in the DFT code, 6 runs (134 atoms): 159 to 777 s each on 16 vCPUs (AMD EPYC, Intel Xeon).", "levels of the glass in the DFT code, once with HSE06 and twice with dielectric-dependent PBE0, 6 runs (134 atoms): 255 to 763 s each on 16 vCPUs (AMD EPYC, Intel Xeon).", "melt and quench of the insulator on the channel with PET-MAD, 10 runs (304 atoms): 1,289 to 2,109 s each on 16 vCPUs (AMD EPYC).", "r²SCAN relaxation of the stack in the DFT code, 10 runs (400 atoms): 158 to 415 s each on 16 vCPUs (AMD EPYC, Intel Xeon)."]}